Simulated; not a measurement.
{"formula": "C4H10TeS2Br4", "space_group": "P1", "property": "effective masses", "method": {"name": "r²SCAN+rVV10 without spin–orbit coupling or phonons, as the bare bands' conductivity masses, averaged over each edge's carriers at 300 K", "program": "The DFT code and BoltzTraP2 26.3.1"}, "notes": ["A carrier's mass is the harmonic mean over directions.", "The distance to the next band is the least at one k-point, among the states within 0.1 eV of the edge.", "Spin–orbit coupling on its heavy atoms can change the masses markedly.", "Coordinates of k are in the reciprocal axes of the conventional cell.", "The remaining notes are on the crystal's structure and ground state.", "In a crystal of molecules, the gap in r²SCAN+rVV10 was typically 35 to 45% narrower than by G₀W₀ in our tests.", "With spin–orbit coupling a gap in r²SCAN+rVV10 is usually too narrow, so it needn't be nearer the real one than the gap without."], "structure": {"cell": {"a": 7.064, "b": 7.54, "c": 7.618, "alpha": 110.96, "beta": 112.87, "gamma": 98.33}, "sites": [["C", "1a", 0, 0, 0], ["C", "1a", 0.1259, 0.9148, 0.8885], ["C", "1a", 0.4201, 0.2791, 0.0008], ["C", "1a", 0.593, 0.7304, 0.6525], ["H", "1a", 0.0339, 0.7623, 0.7596], ["H", "1a", 0.084, 0.1579, 0.1169], ["H", "1a", 0.2734, 0.9076, 1.0039], ["H", "1a", 0.3526, 0.3643, 0.0954], ["H", "1a", 0.4318, 0.7168, 0.5395], ["H", "1a", 0.4874, 0.3692, 0.9412], ["H", "1a", 0.5473, 0.2351, 0.0949], ["H", "1a", 0.5784, 0.6564, 0.7485], ["H", "1a", 0.6769, 0.6647, 0.5661], ["H", "1a", 0.9746, 0.9163, 0.0849], ["Te", "1a", 0.8439, 0.1786, 0.6132], ["S", "1a", 0.2144, 0.0555, 0.7687], ["S", "1a", 0.733, 0.9941, 0.8302], ["Br", "1a", 0.45, 0.2064, 0.485], ["Br", "1a", 0.7028, 0.8249, 0.2659], ["Br", "1a", 0.9909, 0.4003, 0.4543], ["Br", "1a", 0.9936, 0.4983, 0.997]], "relaxed_in": "r²SCAN+rVV10", "starting_structure": "a measured one from the Crystallography Open Database"}, "values": {"electron_mass_mₑ": 3.4, "electron_masses_by_direction_mₑ": {"at 6° from a": 1.4, "at 15° from the normal to the ab plane": 7.4, "at 17° from b": 22}, "electron_density_of_states_mass_mₑ": 6.2, "effective_density_of_conduction_states_at_300_K_per_cm3": 3.9e+20, "conduction_bottom_at": "zone-boundary point k = (0, 0.5, 0)", "distance_to_the_next_conduction_band_eV": 0.04, "hole_mass_mₑ": 5.2, "hole_masses_by_direction_mₑ": {"at 25° from [011]": 2.8, "at 11° from [1−11]": 7.0, "at 21° from [110]": 13}, "hole_density_of_states_mass_mₑ": 8.2, "effective_density_of_valence_states_at_300_K_per_cm3": 5.9e+20, "valence_top_at": "near k = (0.28, 0, −0.54)", "distance_to_the_next_valence_band_eV": 0.7}, "ground_state": {"method": "r²SCAN+rVV10", "program": "dft", "energy_above_hull_meV_per_atom": 15, "magnetic_order": "none"}, "notes_on_the_results": {"on_the_method": {"known_error": "We have no test on crystals of molecules or on bands as narrow as its electrons' and holes', whose masses depend strongly on the functional, and whose real carriers often hop as small polarons."}}, "run_times": {"this_property": ["r²SCAN+rVV10 single point with band energies, 6 runs (21 atoms, 36 k-points): from 8 s (bands at 1 k-point) to 33 s (bands at 320 k-points) on 16 vCPUs (AMD EPYC), summing to 2.0 min.", "BoltzTraP2, band interpolation and Boltzmann transport (21 atoms, 4 bands, 565 irreducible k-points): 6 s on 4 vCPUs (AMD EPYC).", "Together these used 32 vCPU-minutes."]}}